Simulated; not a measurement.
{"formula": "BaCuAmO2(BO3)", "space_group": "P4bm", "property": "band gap", "method": {"name": "HSE06, without phonons or spin–orbit coupling", "program": "our DFT code", "known_error": "We have no test on such magnets, and in our tests on four magnetic dioxides of actinides HSE06 missed the measured gap by 0.3 eV on average."}, "notes": ["With americium this gap may depend on the code: in our one test, of its diiodide, VASP's was 0.4 eV narrower than our DFT code's.", "HSE06 with spin–orbit coupling isn't set up here for magnets.", "Spin–orbit coupling, which is left out, splits a partly filled f shell, and may change this gap markedly.", "The remaining notes are on the crystal's structure and ground state.", "Nearly all the compounds of Am from which the hull is built are copies of like elements' compounds, so a missing competing phase is likelier than usual.", "r²SCAN binds monovalent Cu in oxides too weakly against divalent Cu and the metal, by about 0.1 eV for each Cu atom in our test against measurement. So it makes Cu₂O unstable against CuO and Cu, though the real one is stable.", "A partly filled 5f shell has several states in r²SCAN, and a calculation can end in one that is up to 0.1 eV per atom above the lowest, with another gap and another ranking of the magnetic orders. In our tests against measurement, r²SCAN bound trivalent americium too weakly, by about 0.8 eV for each Am atom, and tetravalent by 0.4. So it can make americium divalent where it really isn't.", "The ground state's moments on americium are the spins alone, without the orbital moments that spin–orbit coupling brings. In trivalent americium, the usual kind, the orbital moment cancels the spin, so americium may really have no moment.", "r²SCAN puts the filled 5f levels of americium too high and the empty ones too low, so the real gap may be much wider than r²SCAN's, as it was by 1.5 to 2 eV in our tests of three dioxides.", "The ground state's two gaps alone don't show whether spin–orbit coupling has inverted the bands.", "r²SCAN can choose the wrong magnetic order, or give one to a crystal that really has none."], "caution": "The crystal's structure or ground state is in some doubt; see the notes after the results.", "structure": {"cell": {"a": 5.502, "c": 7.477}, "sites": [["Ba", "2a", 0, 0, 0], ["Cu", "2b", 0.5, 0, 0.2767], ["Am", "2a", 0, 0, 0.4934], ["B", "2b", 0.5, 0, 0.7599], ["O", "2b", 0.5, 0, 0.945], ["O", "4c", 0.1567, 0.6567, 0.6724], ["O", "4c", 0.251, 0.751, 0.2911]], "relaxed_in": "r²SCAN", "starting_structure": "a guess, made by putting other elements into another crystal's structure, with its cell estimated from like compounds, by learned potentials and a fit to DFT's volumes"}, "values": {"band_gap_eV": 2.41, "gap_type": "indirect", "valence_top_at": "R", "conduction_bottom_at": "M", "least_direct_gap_eV": 2.53, "least_direct_gap_at": "A", "band_gap_with_spin_orbit_eV": null}, "ground_state": {"method": "r²SCAN", "program": "our DFT code", "energy_above_hull_meV_per_atom": 35, "band_gap_eV": 0.19, "band_gap_with_spin_orbit_eV": 0.06, "magnetic_order": "antiferromagnetic", "kind_of_order_is_decided_in_this_method": false}, "notes_on_the_results": {"notes": ["The remaining notes are on the crystal's structure and ground state.", "The magnetic order is undecided, since the states that were compared may fill their orbitals differently."]}, "run_times": {"this_property": ["Our DFT code, HSE06 single point with band energies, 2 runs (18 atoms, 32 k-points, bands at 1 k-point, spin-polarised): 4.0 to 6.4 min each on 16 vCPUs (Intel Xeon).", "Our DFT code, PBEsol+U single point, 2 runs (18 atoms, 12 k-points, spin-polarised): 31 to 66 s each on 4 vCPUs (Intel Xeon).", "Our DFT code, PBEsol+U search for the lowest filling of the orbitals (18 atoms, 12 k-points, spin-polarised, light settings): 4.5 min on 4 vCPUs (Intel Xeon).", "Together these used 3.2 vCPU-hours."]}}